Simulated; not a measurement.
{"formula": "Ag3BiO3", "space_group": "I4_1", "property": "point defect", "of": {"defect": "interstitial Ag"}, "method": {"name": "HSE06 supercell at one k-point, with the atoms held where r²SCAN left them after a search in PBEsol, and corrected for its size", "program": "VASP 6.6.1, with our DFT code for the band gap and the permittivities, and pydefect 0.10.1 for the correction"}, "notes": ["Charges from +3 to −3 were calculated, in a supercell of 112 atoms whose images lie 11.0 Å apart. There, at one mean-value k-point, away from Γ, VASP relaxed 17 defect structures with PBEsol, and then, with r²SCAN, the best at each charge that the defect held. A relaxation stops, often at its first step in the second functional, once it is predicted to gain under 4 meV more in the first or 8 meV in the second, and that gain is counted. One that runs out of steps may have up to 50 meV left. The size correction (after Kumagai and Oba) uses a static permittivity of 15.0 to 17.0 by axis.", "The study in r²SCAN has these doubts. A charge more negative than −1 would be unusual for this defect, and isn't counted. Its last electrons may be trapped on the host's atoms beside it. Whether a charge more negative than −1 is stable isn't known, since that turns on an energy that this method can't give. The hybrid ran only on its structures, so a level beside a charge of −3 isn't settled here either.", "Only its likeliest places were calculated, so a lower one may have been missed. Only the nearest neighbours are listed, so longer bonds may be left out.", "In such a compound of Bi, HSE06's gap may be too wide as well as too narrow, and the levels' depths err with it.", "The remaining notes are on the crystal's structure and ground state.", "r²SCAN puts Cu's and Ag's filled d levels too high, so such a compound's gap is typically 0.8 to 1.5 eV too narrow, and can close."], "caution": "Some of these results are doubtful; see the notes after them.", "values": {"host_band_gap_eV": 2.62, "stable_charges": [1, -1], "further_charges_may_be_stable": true, "transition_levels": [{"charges": "+1/-1", "above_valence_band_eV": 2.1, "below_conduction_band_eV": 0.52}]}, "structure": {"cell": {"a": 14.276, "c": 8.783}, "sites": [["Ag", "8b", 0.0001, 0.2295, 0], ["Ag", "8b", 0.0263, 0.5886, 0.1168], ["Ag", "8b", 0.054, 0.4095, 0.7849], ["Ag", "8b", 0.0595, 0.9169, 0.2253], ["Ag", "8b", 0.1449, 0.1965, 0.7666], ["Ag", "8b", 0.1492, 0.7158, 0.2464], ["Bi", "8b", 0.0986, 0.7783, 0.6299], ["Bi", "8b", 0.0994, 0.2716, 0.3777], ["O", "8b", 0.0376, 0.9075, 0.6637], ["O", "8b", 0.0354, 0.3994, 0.3377], ["O", "8b", 0.0443, 0.2822, 0.6525], ["O", "8b", 0.0429, 0.7945, 0.3617], ["O", "8b", 0.1254, 0.245, 0.1317], ["O", "8b", 0.1277, 0.7558, 0.8762]], "relaxed_in": "r²SCAN", "starting_structure": "a measured one from the Crystallography Open Database"}, "ground_state": {"method": "r²SCAN", "program": "our DFT code", "energy_above_hull_meV_per_atom": 3, "magnetic_order": "none"}, "notes_on_the_results": {"notes": ["VASP then ran HSE06 on five of the defect's structures and on the perfect cell, with the atoms held. Those are the states that were stable in r²SCAN or might become so, with any other spin that lay lowest in PBEsol but that neither of the two could hold, and the hybrid hasn't tested any other charge. The valence-band top is the perfect cell's highest level, moved by r²SCAN's step from its k-point to the true top, and the gap of 2.6 eV is HSE06's by our DFT code. These values leave out spin–orbit coupling, which narrows the ground state's gap by 0.08 eV.", "As the Fermi level rises through the gap, the defect's charge seems to go from +1 to −1, then −3. (+1/−1) lies 2.10 eV above the valence-band top and 0.52 eV below the conduction-band bottom. It takes more than one electron at once (negative U), and there the charge 0 lies 0.23 eV higher. (−1/−3) isn't settled, and came out 2.30 eV above the valence-band top and 0.32 eV below the conduction-band bottom. It takes more than one electron at once (negative U), and there the charge −2 lies 0.11 eV higher.", "Counting from the valence-band top, the study from r²SCAN's energies, in the same gap, has (+1/−1) at 2.13 eV; (−1/−3) at 2.32 eV. Not all of that study's levels are settled.", "At a charge of +1, it has 3 O at 2.22 to 2.63 Å, and 2 Ag atoms have moved 1.0 to 1.3 Å away from it. At a charge of −1, it has 2 O at 2.23 to 2.52 Å and 2 Ag at 2.57 to 2.67 Å, and 2 Ag atoms have moved 0.8 to 1.0 Å off their sites. At a charge of −3, it has 1 O at 2.26 Å and 3 Ag at 2.56 to 2.69 Å, and 3 O atoms have moved 1.1 to 1.5 Å off their sites.", "Where Ag has a partly filled d or f shell, its levels are less sure, since its structures and spins come from semilocal functionals, and a hybrid too can misplace such a shell. Not every starting structure settled in the search for a distortion that traps an electron at a charge of +1, so a lower state at a charge of 0 may have been missed."], "on_the_method": {"known_error": "This sort of defect wasn't checked systematically, but donors' levels deeper than 0.1 eV were 0.3 eV from measured ones on average, and anion vacancies' 0.5 eV."}}, "run_times": {"this_property": ["Our DFT code, HSE06 single point with band energies (56 atoms, 2×2×2 k-mesh, bands at 2 k-points): 8.8 min on 32 vCPUs (Intel Xeon).", "Our DFT code, r²SCAN single point with band energies (56 atoms, 24 k-points, bands at 4 k-points): 39 s on 16 vCPUs (Intel Xeon).", "Our DFT code, r²SCAN DFPT Γ-point phonons, permittivity and Born charges with their ground state (56 atoms, 3×3×3 k-mesh, further k-points of its own for the field's response): 21 min on 16 vCPUs (Intel Xeon).", "pydefect, finite-size charge corrections, 25 runs: 2 to 4 s each on 4 vCPUs, summing to 59 s.", "Its runs, timed or not, include those on the perfect crystal, and the semilocal search for the defect's structures."]}}